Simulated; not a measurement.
{"series": "Ions by the loss of X from Al(NEtMe)X, in the gas", "what_changes": "the ligand X", "about": "These values are gathered from the members' own records, and the series may have further members that aren't given here. A pair of members is compared in the methods that have both. The methods disagree on it if two put it in opposite orders, each by more than any stated margin, and it's otherwise too close to tell if one is within that margin. Signs are counted likewise. A percentage is null where the mean size is within the margin. Agreement between methods doesn't show that they're right.", "quantities": [{"quantity": "the threshold at 0 K of dissociative attachment, with the electron on what is lost, in eV", "methods_and_checks": ["A threshold is the least energy that an electron has to bring for the parts at rest, with no barrier or resonance calculated, and a negative one means that the step gives out energy. Single points in PySCF, in a triple-zeta basis with diffuse functions (quadruple zeta for CCSD(T)), on ωB97X-D3(BJ) structures, with a shared spin–orbit shift and, unless the value is vertical, zero-point energy. A member may never have been made. Each ion has the lowest form that any start reached. Other isomers weren't searched for, and may lie lower. Thresholds of attachment aren't checked against measurements."], "members": [{"member": "e⁻ + AlH(NEtMe) → Al(NEtMe) + H⁻ (X = H)", "ωB97M-V": 0.85, "PBE0-D3(BJ)": 1.21, "r²SCAN-D4": 1.31, "B2GP-PLYP-D3(BJ)": 1.22, "CCSD(T)": 1.03}, {"member": "e⁻ + AlMe(NEtMe) → Al(NEtMe) + CH3⁻ (X = Me)", "ωB97M-V": 1.48, "PBE0-D3(BJ)": 1.81, "r²SCAN-D4": 1.89, "B2GP-PLYP-D3(BJ)": 1.68, "CCSD(T)": 1.58}, {"member": "e⁻ + AlCl(NEtMe) → Al(NEtMe) + Cl⁻ (X = Cl)", "ωB97M-V": -0.4, "PBE0-D3(BJ)": -0.09, "r²SCAN-D4": 0.07, "B2GP-PLYP-D3(BJ)": -0.18, "CCSD(T)": -0.23}, {"member": "e⁻ + Al(NEtMe)2 → Al(NEtMe) + NEtMe⁻ (X = NEtMe, ethylmethylamido)", "ωB97M-V": 1.22, "PBE0-D3(BJ)": 1.46, "r²SCAN-D4": 1.53, "B2GP-PLYP-D3(BJ)": 1.44, "CCSD(T)": 1.4}], "agreement": {"margin": 0.05, "all methods": {"on_each_member's_sign": {"agree": 3, "disagree": 1}, "on_each_pair's_order": {"agree": 6, "disagree": 0}}, "PBE0-D3(BJ) against ωB97M-V": {"on_each_member's_sign": {"agree": 4, "disagree": 0}, "on_each_pair's_order": {"agree": 6, "disagree": 0}, "mean_difference": 0.31, "mean_absolute_difference_as_percent_of_the_mean_size": 31.4, "mean_absolute_difference_in_changes_between_members_as_percent_of_their_mean_size": 6.3}, "r²SCAN-D4 against ωB97M-V": {"on_each_member's_sign": {"agree": 3, "disagree": 1}, "on_each_pair's_order": {"agree": 6, "disagree": 0}, "mean_difference": 0.413, "mean_absolute_difference_as_percent_of_the_mean_size": 41.8, "mean_absolute_difference_in_changes_between_members_as_percent_of_their_mean_size": 8.8}, "B2GP-PLYP-D3(BJ) against ωB97M-V": {"on_each_member's_sign": {"agree": 4, "disagree": 0}, "on_each_pair's_order": {"agree": 6, "disagree": 0}, "mean_difference": 0.253, "mean_absolute_difference_as_percent_of_the_mean_size": 25.6, "mean_absolute_difference_in_changes_between_members_as_percent_of_their_mean_size": 8.5}, "CCSD(T) against ωB97M-V": {"on_each_member's_sign": {"agree": 4, "disagree": 0}, "on_each_pair's_order": {"agree": 6, "disagree": 0}, "mean_difference": 0.158, "mean_absolute_difference_as_percent_of_the_mean_size": 15.9, "mean_absolute_difference_in_changes_between_members_as_percent_of_their_mean_size": 4.2}}}, {"quantity": "the threshold at 0 K of dissociative ionisation, in eV", "methods_and_checks": ["A threshold is the least energy that an electron has to bring for the parts at rest, with no barrier or resonance calculated, and a negative one means that the step gives out energy. Single points in PySCF, in a triple-zeta basis with diffuse functions (quadruple zeta for CCSD(T)), on ωB97X-D3(BJ) structures, with a shared spin–orbit shift and, unless the value is vertical, zero-point energy. A member may never have been made. Each ion has the lowest form that any start reached. Other isomers weren't searched for, and may lie lower. The check that follows covers only the members that are marked as within it. On 16 measured thresholds of dissociative ionisation (of halomethanes, three hydrides and three carbonyls), ωB97M-V is off by a mean of 0.25 eV (2.1%), which passes the limit of 3% that was set beforehand, as do its trends."], "members": [{"member": "e⁻ + AlH(NEtMe) → Al(NEtMe)⁺ + H + 2 e⁻ (X = H)", "ωB97M-V": 9.23, "PBE0-D3(BJ)": 9.39, "r²SCAN-D4": 9.6, "B2GP-PLYP-D3(BJ)": 9.44, "CCSD(T)": 9.57}, {"member": "e⁻ + AlMe(NEtMe) → Al(NEtMe)⁺ + CH3 + 2 e⁻ (X = Me)", "ωB97M-V": 9.15, "PBE0-D3(BJ)": 9.33, "r²SCAN-D4": 9.37, "B2GP-PLYP-D3(BJ)": 9.34, "CCSD(T)": 9.46}, {"member": "e⁻ + AlCl(NEtMe) → Al(NEtMe)⁺ + Cl + 2 e⁻ (X = Cl)", "ωB97M-V": 10.81, "PBE0-D3(BJ)": 11.03, "r²SCAN-D4": 11.25, "B2GP-PLYP-D3(BJ)": 11.03, "CCSD(T)": 11.11}, {"member": "e⁻ + Al(NEtMe)2 → Al(NEtMe)⁺ + NEtMe + 2 e⁻ (X = NEtMe, ethylmethylamido)", "note": "ωB97M-V is 0.45 eV from CCSD(T) for this value, so the main value is unsure.", "ωB97M-V": 9.4, "PBE0-D3(BJ)": 9.55, "r²SCAN-D4": 9.65, "B2GP-PLYP-D3(BJ)": 9.72, "CCSD(T)": 9.85}], "agreement": {"margin": 0.05, "all methods": {"on_each_member's_sign": {"agree": 4, "disagree": 0}, "on_each_pair's_order": {"agree": 5, "disagree": 0, "too_close_to_tell": 1}}, "PBE0-D3(BJ) against ωB97M-V": {"on_each_member's_sign": {"agree": 4, "disagree": 0}, "on_each_pair's_order": {"agree": 6, "disagree": 0}, "mean_difference": 0.177, "mean_absolute_difference_as_percent_of_the_mean_size": 1.8, "mean_absolute_difference_in_changes_between_members_as_percent_of_their_mean_size": 4.5}, "r²SCAN-D4 against ωB97M-V": {"on_each_member's_sign": {"agree": 4, "disagree": 0}, "on_each_pair's_order": {"agree": 5, "disagree": 0, "too_close_to_tell": 1}, "mean_difference": 0.32, "mean_absolute_difference_as_percent_of_the_mean_size": 3.3, "mean_absolute_difference_in_changes_between_members_as_percent_of_their_mean_size": 15.1}, "B2GP-PLYP-D3(BJ) against ωB97M-V": {"on_each_member's_sign": {"agree": 4, "disagree": 0}, "on_each_pair's_order": {"agree": 6, "disagree": 0}, "mean_difference": 0.235, "mean_absolute_difference_as_percent_of_the_mean_size": 2.4, "mean_absolute_difference_in_changes_between_members_as_percent_of_their_mean_size": 7.8}, "CCSD(T) against ωB97M-V": {"on_each_member's_sign": {"agree": 4, "disagree": 0}, "on_each_pair's_order": {"agree": 6, "disagree": 0}, "mean_difference": 0.35, "mean_absolute_difference_as_percent_of_the_mean_size": 3.6, "mean_absolute_difference_in_changes_between_members_as_percent_of_their_mean_size": 9.3}}}]}